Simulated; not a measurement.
{"formula": "Ba3Rh7Si2", "space_group": "R-3m", "property": "optical response and colour of a metal", "method": {"name": "r²SCAN", "program": "dft", "known_error": "In our tests on 21 metals, its reflectance near 633 nm missed the measured one by 4 percentage points in the median, but by 19 to 28 in copper, TiN and AuAl₂, and in an earlier test by 38 in VN."}, "notes": ["The spectrum is that of independent particles, without local fields or spin–orbit coupling. The free electrons' damping isn't calculated, but taken as 0.1 eV. The transitions between bands are smeared by 0.1 eV, and their lifetimes, which would smooth peaks and dips, are left out.", "A reflectance is a flat surface's at normal incidence, and the colour is that of its mirror reflection in daylight. They and ε are means over polarisations. The film is free-standing and has that mean ε, and the sunlight is AM1.5G. The sphere is far smaller than the wavelength, and a value for a range is a mean over photon energy.", "The lowest plasmon is taken as the first energy at which ε₁ rises through zero with an ε₂ under 2, or under 5 if that zero is sharp. The strongest peak of energy loss can lie far higher. Over 8 eV ε₁ often grazes zero, so the plasmon can be many eV wide, and another zero could have counted. Its energy hasn't been tested against measurement."], "values": {"unscreened_plasma_energy_of_free_electrons_eV": 2.67, "polarisation_of_plasmon_and_onset": "none, as they are those of the mean ε", "lowest_plasmon_eV": 11.49, "interband_onset_eV": null, "reflectance_percent": {"450 nm": 48, "550 nm": 51, "633 nm": 56, "650 nm": 56}, "permittivity_at_633_nm": {"ε1": -3.3, "ε2": 17}, "interband_ε2": {"0.5 eV": 61, "0.75 eV": 54, "1 eV": 52, "1.25 eV": 37, "1.5 eV": 24, "2 eV": 16, "3 eV": 12, "5 eV": 6.5}, "plasmonic_quality_−ε1/ε2_at_633_nm": 0.2, "colour_CIELAB": {"L*": 77, "a*": 3, "b*": 5, "C*": 5}, "sunlight_absorbed_by_an_opaque_piece_percent": 41, "daylight_through_a_10_nm_film_percent": 30, "width_of_hyperbolic_range_eV": 0.0, "absorption_of_a_small_sphere_in_water_um2_per_um3": {"400 to 700 nm": 18, "700 to 1350 nm": 4.8}, "mean_interband_ε2_from_800_to_2500_nm": 45}, "structure": {"cell": {"a": 5.756, "c": 23.891}, "sites": [["Ba", "3a", 0, 0, 0], ["Ba", "6c", 0, 0, 0.1421], ["Rh", "3b", 0, 0, 0.5], ["Rh", "18h", 0.1602, 0.8398, 0.4042], ["Si", "6c", 0, 0, 0.3309]], "relaxed_in": "r²SCAN", "starting_structure": "a guess, made by putting other elements into another crystal's structure, and relaxing or resizing it with learned potentials"}, "ground_state": {"method": "r²SCAN", "program": "dft", "energy_above_hull_meV_per_atom": 0, "magnetic_order": "none"}, "notes_on_the_results": {"notes": ["The free electrons' plasma energy is 2.67 eV (2.6 across c and 2.8 along c). The mean ε₁ first rises through zero at 0.44 eV, but with an ε₂ of 73 that is too damped to count as a plasmon. The lowest zero that is sharp, or has little loss, is the plasmon at 11.49 eV.", "The mean ε₂ of the transitions between bands is already over 1 at 0.3 eV, the lowest energy that is looked at, so no onset is given. A clear window, in which it stays under 1 just above the plasmon, is looked for only where the plasmon lies under 5 eV.", "At 633 nm, by axis, ε is 0.86 + 17i across c and −12 + 16i along c. Depending on the polarisation, it reflects 51% across c and 68% along c, a contrast of 17 points.", "The absorption of a small sphere of it in water has no strong, clear peak between 0.5 and 5 eV, but rises to 71 μm² per μm³ by 5 eV. The sphere's plasmon needs ε₁ near −3.5 and a small ε₂.", "From 1.81 eV to 3.16 eV, ε₁ is negative for one polarisation and positive for another, and that is the widest of several such stretches. But to count as hyperbolic it has to be larger in size than ε₂ in both, and no such range is 0.05 eV wide. Within that stretch it comes nearest at 2.96 eV, where ε is 1.6 + 13i across c and −3.2 + 10i along c."]}, "run_times": {"this_property": ["r²SCAN single point with independent-particle optics (12 atoms, 320 k-points, 197 bands, k·p interpolation between the k-points): 2.5 min on 4 vCPUs (AMD EPYC)."]}}